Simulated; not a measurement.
{"formula": "Li4SmY3S8", "space_group": "R-3m", "property": "refractive index and optical absorption", "method": {"name": "r²SCAN by independent particles, moved to HSE06's gap, without excitons, local fields, phonons or spin–orbit coupling", "program": "our DFT code", "known_error": "We have no test with 4f electrons held in the core, and in our tests on 54 other crystals with direct gaps over 1.2 eV, it missed the refractive index measured below the gap by 3% on average."}, "notes": ["The 4f electrons of Sm are held in the core, so every transition from or to them is missing, and the real crystal can absorb light below these onsets.", "The onsets share the error of HSE06's gap. In our tests on six semiconductors with 4f electrons in the core, HSE06's gap was narrower than the measured one, mostly an edge of absorption, by 0.35 eV on average and by up to 0.6.", "The remaining notes are on the crystal's structure and ground state.", "Sm is calculated as trivalent, with its 4f electrons held in the core, so their moment and levels are left out. Its PAW file is pslibrary's, regenerated with an added f projector that was set by agreement with VASP.", "Sm's empty 4f level may really lie below the conduction band, and narrow the gap.", "The gap in r²SCAN is usually too narrow, unless a real 4f level lies inside it."], "values": {"refractive_index_at_long_wavelengths": 2.32, "electronic_permittivity": 5.39, "refractive_index_at_589_nm": 2.44, "refractive_index_at_589_nm_by_polarisation": {"across c": 2.48, "along c": 2.37}, "birefringence_at_long_wavelengths": 0.09, "birefringence_at_589_nm": 0.109, "abbe_number": 15, "onset_of_direct_absorption_at_1_per_μm_eV": 3.79, "onset_above_band_gap_eV": 0.95, "onset_of_direct_absorption_at_10_per_μm_eV": 3.86, "direct_absorption_at_589_nm_per_μm": 0, "efficiency_of_an_ideal_solar_cell_0.5_μm_thick_by_direct_absorption_percent": 0.6}, "structure": {"cell": {"a": 7.863, "c": 18.549}, "sites": [["Li", "3a", 0, 0, 0], ["Li", "9e", 0.5, 0, 0], ["Sm", "3b", 0, 0, 0.5], ["Y", "9d", 0.5, 0, 0.5], ["S", "6c", 0, 0, 0.2497], ["S", "18h", 0.1643, 0.8357, 0.0829]], "relaxed_in": "r²SCAN", "starting_structure": "a calculated one from the Alexandria database"}, "ground_state": {"method": "r²SCAN", "program": "our DFT code", "energy_above_hull_meV_per_atom": 2, "magnetic_order_without_4f_moments": "none"}, "notes_on_the_results": {"notes": ["Every transition is moved up by 0.53 eV, which makes the least direct gap 2.84 eV, as in HSE06. That is also its band gap. The calculated cell is nearly 4 copies of a smaller one, whose bands it folds together, so the least direct gap here may be an indirect gap of that smaller cell.", "The transition across r²SCAN's least direct gap, at Γ in this cell's folded zone, is forbidden or nearly so: its Kane energy 2|p|²/m is under 0.01 eV. The first transition at that point whose mean Kane energy is 1 eV or more lies 0.99 eV higher.", "Direct absorption that is under 1 per μm, but can still matter in a thick piece, begins at the least direct gap of 2.84 eV.", "The polarisations' onsets lie close together: their spread, from where one reaches 1 per μm to where all do, is 0.01 eV.", "Up to 10 eV, the mean ε₂, smoothed by 0.1 eV, has peaks of 9.1 at 4.5 eV and 10 at 6.8 eV.", "Sunlight (AM1.5G) offers 2.8 mA/cm² above the band gap of 2.84 eV, of which a film 500 nm thick on a mirror, with no reflection at its front, absorbs 0.3. With only the radiative loss of a perfect absorber with that gap, a film's efficiency would be 0.6%."]}, "run_times": {"this_property": ["Our DFT code, HSE06 single point with band energies (16 atoms, 3×3×3 k-mesh, bands at 3 k-points): 73 s on 16 vCPUs (Intel Xeon).", "Our DFT code, r²SCAN single point with independent-particle optics (16 atoms, 4×4×4 k-mesh, 136 bands, k·p interpolation between the k-points): 44 s on 4 vCPUs (Intel Xeon).", "Our DFT code, r²SCAN single point with independent-particle optics (16 atoms, 4×4×4 k-mesh, 1 k-point for the optics, 47 empty bands): 13 s on 4 vCPUs (Intel Xeon).", "Together these used 23 vCPU-minutes."]}}